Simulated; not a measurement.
{"formula": "Sr4PbO6", "space_group": "R-3c", "property": "spin–orbit splittings at the band edges", "method": {"name": "r²SCAN with spin–orbit coupling", "program": "dft", "known_error": "In our tests on 11 semiconductors with no atom heavier than tellurium, r²SCAN's split-off energies were typically 5% under the measured ones (in Carrier and Wei, arXiv:cond-mat/0403409), while its gaps are usually too narrow, and its spin splittings have had only one test against measurement (Sakano et al., arXiv:1205.3005)."}, "notes": ["The bands, and so the gap, were made self-consistent with spin–orbit coupling, with no atom moved.", "The crystal has an inversion, which with time reversal keeps every level twofold, so no band's spins are split.", "Coordinates of k are in the reciprocal axes of the conventional cell.", "The remaining notes are on the crystal's structure and ground state.", "The gap in r²SCAN is typically 20 to 30% too narrow, by our tests."], "values": {"r²SCAN_gap_without_the_coupling_eV": 2.6, "r²SCAN_gap_with_the_coupling_eV": 2.61, "valence_top_at": "zone-boundary point k = (0.5, 0.5, 0)", "conduction_bottom_at": "Γ", "valence_spin_splitting_meV": 0, "valence_spin_splitting_coefficient_α_eV_Å": 0, "conduction_spin_splitting_meV": 0, "conduction_spin_splitting_coefficient_α_eV_Å": 0}, "structure": {"cell": {"a": 10.036, "c": 12.142}, "sites": [["Sr", "6a", 0, 0, 0.25], ["Sr", "18e", 0.3586, 0, 0.25], ["Pb", "6b", 0, 0, 0], ["O", "36f", 0.0304, 0.1912, 0.3944]], "relaxed_in": "r²SCAN", "starting_structure": "a calculated one from the Alexandria database"}, "ground_state": {"method": "r²SCAN", "program": "dft", "energy_above_hull_meV_per_atom": 36, "magnetic_order": "none"}, "notes_on_the_results": {"notes": ["Without the coupling, neither edge is a threefold level that lies clear of the other bands, so no split-off energy is given."]}, "run_times": {"this_property": ["r²SCAN+SOC single point with band energies (22 atoms, 32 k-points, with a search for the band edges over many further k-points): 37 s on 16 vCPUs (Intel Xeon)."]}}